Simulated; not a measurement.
{"formula": "Ca2ZnF6", "space_group": "P2_1/c", "property": "orbital make-up of the electronic states", "method": {"name": "r²SCAN, with Löwdin's projections of the states", "program": "our DFT code", "known_error": "In our tests on 61 crystals, our DFT code and VASP agreed within 0.05 eV on a centre and 1 point on a share nine times in ten, but another choice of orbitals often changes a share by 10 to 60% of itself, and typically moves a centre by 0.1 eV, or by 0.3 for an early metal's d and 0.7 for a metal's p."}, "notes": ["Our DFT code projects the states on free atoms' orbitals, made orthogonal by Löwdin's method, and our own script averages over energy, so counts and shares are approximate.", "A shell's centre is the mean energy of the middle 80% of its filled states, over all its element's atoms, and its marks are the means around their 10% and 90% points. Its count includes its share of the bonds, so a formally empty shell has one too.", "What a shell has below the lowest energy that is counted, as in the 2s bands of N, O and F, is left out, so its count can be short.", "In our tests against measurement (in arXiv:1505.05245 and arXiv:2007.11150), r²SCAN put the d states of Zn and Cd 1.6 to 3.2 eV too high.", "Energies are from the valence-band top, and states are counted down to −12 eV, or −17 for Zn 3d. A shell may have gaps between its marks, so its centre is a mean and needn't be a level. Weight in a distant band can pull a mark far out, and the centre too.", "The shares of the highest filled and the lowest empty state are means over any states that are degenerate with them. Those within 0.3 eV can differ, since a flatter band nearby can outweigh that state.", "The empty d shell of Ca is projected on for the shares, and not for the counts.", "The d shell of Ca is wide enough to take in part of the neighbours' states, so its weight in the filled states can be too high.", "The remaining notes are on the crystal's structure and ground state.", "The gap of a halide in r²SCAN is typically 25 to 35% too narrow, by our tests."], "caution": "Some of these results are doubtful; see the notes after them.", "structure": {"cell": {"a": 5.456, "b": 5.793, "c": 8.961, "beta": 119.14}, "sites": [["Ca", "4e", 0.3095, 0.0907, 0.767], ["Zn", "2a", 0, 0, 0], ["F", "4e", 0.0593, 0.083, 0.2282], ["F", "4e", 0.2621, 0.7176, 0.0989], ["F", "4e", 0.355, 0.1728, 0.0538]], "relaxed_in": "r²SCAN", "starting_structure": "a calculated one from the Alexandria database"}, "values": {"filled_shells": {"Zn 3d": {"electrons_per_atom": 10.0, "centre_eV": -2.72, "lower_mark_eV": -4.1, "upper_mark_eV": -0.3}, "F 2p": {"electrons_per_atom": 5.8, "centre_eV": -2.18, "lower_mark_eV": -3.8, "upper_mark_eV": -0.9}}, "shares_within_0.3_eV_of_the_valence_band_top_percent": {"F 2p": 60, "Zn 3d": 39, "Ca 3d": 1, "the rest": 1}, "shares_within_0.3_eV_of_the_conduction_band_bottom_percent": {"F 2p": 5, "Ca 3d": 1, "the rest": 94}, "shares_of_the_highest_filled_state_percent": {"F 2p": 60, "Zn 3d": 38, "Ca 3d": 1, "the rest": 1}, "shares_of_the_lowest_empty_state_percent": {"F 2p": 4, "Ca 3d": 1, "the rest": 95}}, "ground_state": {"method": "r²SCAN", "program": "our DFT code", "energy_above_hull_meV_per_atom": 76, "magnetic_order": "none"}, "notes_on_the_results": {"notes": ["The rest of the states lies in shells that aren't named, such as most elements' outer s, or in no orbital, as between the atoms. At the conduction-band bottom it is so large that the named shells are a poor description. Most metals' empty p shells aren't projected on, so their neighbours' counts and shares take in part of that weight."]}, "run_times": {"this_property": ["Our DFT code, r²SCAN single point with density of states, 2 runs (18 atoms, 100 k-points, 700-point k-mesh for the density of states): 28 to 31 s each on 16 vCPUs (AMD EPYC).", "Of these, the runs added for the analysis of the shells (methods run: r²SCAN) used 8.3 vCPU-minutes.", "Of these, the runs added for the analysis of the band edges (methods run: r²SCAN) used 7.5 vCPU-minutes.", "A calculation may also rest on runs that weren't added for it."]}}